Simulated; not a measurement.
{"formula": "C6H4Cl2N2Ni", "space_group": "Pnma", "property": "electronic permittivity and Born charges", "method": {"name": "HSE06 perturbation theory, with the ions held, on the structure from r²SCAN+rVV10, in its magnetic order", "program": "dft", "known_error": "In our tests of HSE06 on 15 magnetic insulators, beside four in which it gave no value or didn't finish, the electronic permittivity was typically 6% from the measured one, and no crystal's mean error was much over 10%, except in two compounds of Eu, whose values were 20 and 51% too high, but no tested crystal was molecular or hydrogen-bonded or was made of layers or chains."}, "notes": ["The indices and the reflectance, at normal incidence, hold well below the gap and above the vibrations, and the polarisability is by Clausius and Mossotti's relation. A single permittivity is a mean over directions, and the single index and the reflectance follow from the mean electronic permittivity. The principal indices are listed lowest first, and the birefringence is their spread.", "Tensors have x along a and y in the plane of a and b, and a Born tensor is that of the atom at its site's listed position, with a row for each direction of the field. An element's sites are numbered in the structure's order.", "The structure's stability wasn't tested in HSE06.", "The remaining notes are on the crystal's structure and ground state.", "Another structure of this formula may hold other molecules, as an isomer does, and then isn't a form of the same compound.", "Without a U, the gap in r²SCAN+rVV10 of a compound with moments on an open d shell can be several times too narrow.", "r²SCAN+rVV10 can choose the wrong magnetic order, or give one to a crystal that really has none."], "caution": "The crystal's structure or ground state is in some doubt; see the notes after the results.", "structure": {"cell": {"a": 15.461, "b": 3.511, "c": 14.072}, "sites": [["Ni", "4c", 0.0092, 0.25, 0.1108], ["C", "4c", 0.0753, 0.25, 0.3078], ["C", "4c", 0.1103, 0.25, 0.4772], ["C", "4c", 0.1371, 0.25, 0.3804], ["C", "4c", 0.183, 0.25, 0.1941], ["C", "4c", 0.225, 0.25, 0.3569], ["C", "4c", 0.2477, 0.25, 0.2618], ["N", "4c", 0.0899, 0.25, 0.5563], ["N", "4c", 0.0986, 0.25, 0.2165], ["H", "4c", 0.0067, 0.25, 0.3237], ["H", "4c", 0.1982, 0.25, 0.119], ["H", "4c", 0.2743, 0.25, 0.4117], ["H", "4c", 0.3147, 0.25, 0.24], ["Cl", "4c", 0.07, 0.25, 0.8188], ["Cl", "4c", 0.4127, 0.25, 0.5261]], "relaxed_in": "r²SCAN+rVV10", "starting_structure": "a measured one from the Crystallography Open Database"}, "values": {"electronic_permittivity": 2.91, "refractive_index": 1.71, "principal_refractive_indices": [1.603, 1.689, 1.819], "birefringence": 0.216, "reflectance_below_the_gap": 0.068, "electronic_polarisability_Å3_per_formula_unit": 17.7, "electronic_permittivity_tensor": [[2.85, 0, 0], [0, 2.57, 0], [0, 0, 3.31]], "born_charges_e": [{"site": "Ni", "mean": 1.83, "tensor": [[1.3, 0, 0.12], [0, 2.27, 0], [0.3, 0, 1.93]]}, {"site": "C1", "mean": 0.2, "tensor": [[0.2, 0, 0.2], [0, 0.11, 0], [-0.11, 0, 0.28]]}, {"site": "C2", "mean": 0.31, "tensor": [[0.09, 0, -0.03], [0, 0.22, 0], [-0.21, 0, 0.62]]}, {"site": "C3", "mean": -0.07, "tensor": [[-0.17, 0, -0.22], [0, 0.05, 0], [0.13, 0, -0.1]]}, {"site": "C4", "mean": 0.25, "tensor": [[0.32, 0, -0.06], [0, 0.05, 0], [0.36, 0, 0.38]]}, {"site": "C5", "mean": 0.14, "tensor": [[0.19, 0, 0.16], [0, 0, 0], [-0.25, 0, 0.23]]}, {"site": "C6", "mean": -0.24, "tensor": [[0.07, 0, -0.26], [0, -0.13, 0], [-0.26, 0, -0.66]]}, {"site": "N1", "mean": -0.53, "tensor": [[-0.48, 0, -0.01], [0, -0.44, 0], [0.12, 0, -0.69]]}, {"site": "N2", "mean": -0.6, "tensor": [[-0.72, 0, -0.05], [0, -0.36, 0], [-0.15, 0, -0.73]]}, {"site": "H1", "mean": 0.21, "tensor": [[0.17, 0, -0.03], [0, 0.2, 0], [0.01, 0, 0.26]]}, {"site": "H2", "mean": 0.14, "tensor": [[0.16, 0, 0.04], [0, 0.18, 0], [0.04, 0, 0.07]]}, {"site": "H3", "mean": 0.2, "tensor": [[0.3, 0, 0.05], [0, 0.15, 0], [0.08, 0, 0.14]]}, {"site": "H4", "mean": 0.2, "tensor": [[0.22, 0, 0.1], [0, 0.23, 0], [0.04, 0, 0.15]]}, {"site": "Cl1", "mean": -1.01, "tensor": [[-0.89, 0, 0.21], [0, -1.38, 0], [0.15, 0, -0.76]]}, {"site": "Cl2", "mean": -1.01, "tensor": [[-0.77, 0, 0.01], [0, -1.14, 0], [0.14, 0, -1.13]]}]}, "ground_state": {"method": "r²SCAN+rVV10", "program": "dft", "energy_above_hull_meV_per_atom": 256, "magnetic_order": "antiferromagnetic", "kind_of_order_is_decided_in_this_method": false}, "notes_on_the_results": {"notes": ["The remaining notes are on the crystal's structure and ground state.", "Another structure of this formula, in space group Amm2, lies 7 meV per atom below the crystal.", "The magnetic order is undecided, since the lowest states are too close to rank with confidence."]}, "run_times": {"this_property": ["HSE06 single point (60 atoms, 6 k-points, spin-polarised): 1.9 min on 16 vCPUs (Intel Xeon).", "HSE06 DFPT permittivity and Born charges with their ground state (60 atoms, 6 k-points, further k-points of its own for the field's response, spin-polarised): 22 min on 32 vCPUs (Intel Xeon).", "Together these used 12 vCPU-hours."]}}